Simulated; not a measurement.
{"formula": "Sr2O(CN2)", "space_group": "R-3m", "property": "refractive index and optical absorption", "method": {"name": "r²SCAN by independent particles, moved to HSE06's gap, without excitons, local fields, phonons or spin–orbit coupling", "program": "dft", "known_error": "In our tests on 54 crystals with direct gaps over 1.2 eV, it missed the refractive index measured below the gap by 3% on average, while Abbe numbers were about a quarter too high, and absorption near the edge was often only half the measured."}, "notes": ["Local fields, which are strong in a molecule or a molecular ion, would lower the index most along its bonds, and can halve the birefringence, though they hardly changed a carbonate's.", "Coordinates of k are in the reciprocal axes of the conventional cell.", "The remaining notes are on the crystal's structure and ground state.", "The gap in r²SCAN is typically 20 to 30% too narrow, by our tests."], "values": {"refractive_index_at_long_wavelengths": 1.81, "electronic_permittivity": 3.29, "refractive_index_at_589_nm": 1.85, "refractive_index_at_589_nm_by_polarisation": {"across c": 1.72, "along c": 2.08}, "birefringence_at_long_wavelengths": 0.328, "birefringence_at_589_nm": 0.356, "abbe_number": 33, "onset_of_direct_absorption_at_1_per_μm_eV": 5.08, "onset_above_band_gap_eV": 0.17, "onset_of_direct_absorption_at_10_per_μm_eV": 5.42, "direct_absorption_at_589_nm_per_μm": 0, "efficiency_of_an_ideal_solar_cell_0.5_μm_thick_by_direct_absorption_percent": 0.0}, "structure": {"cell": {"a": 3.806, "c": 24.217}, "sites": [["Sr", "6c", 0, 0, 0.2268], ["C", "3a", 0, 0, 0], ["O", "3b", 0, 0, 0.5], ["N", "6c", 0, 0, 0.0507]], "relaxed_in": "r²SCAN", "starting_structure": "a calculated one, made by putting other elements into a structure from the Materials Project or the Crystallography Open Database and relaxing it with the learned potential PET-OMat"}, "ground_state": {"method": "r²SCAN", "program": "dft", "energy_above_hull_meV_per_atom": 27, "magnetic_order": "none"}, "notes_on_the_results": {"notes": ["Every transition is moved up by 0.86 eV, which makes the least direct gap 5.07 eV, as in HSE06. The band gap in HSE06 is 4.91 eV, and without phonons nothing is absorbed between the two.", "The transition across r²SCAN's least direct gap, at the zone-boundary point k = (0.5, 0, 0.5), is weak: its Kane energy 2|p|²/m is 0.66 eV, as a mean over polarisations (0.98 across c and 0.00 along c). The first transition at that point whose mean Kane energy is 1 eV or more lies 0.25 eV higher.", "Some polarisation reaches 1 per μm at 5.07 eV, and at 5.30 eV all of them do, a spread of 0.24 eV. By axis, it is first reached at 5.07 eV across c and 5.30 eV along c.", "Up to 12 eV, the mean ε₂, smoothed, has peaks of 4.9 at 7.0 eV and 7.1 at 7.9 eV.", "The onsets share the error of HSE06's gap. In our tests on crystals other than halides to which it gave 4 to 6 eV, HSE06 missed 14 measured band gaps by 0.4 eV on average, nearly always too narrow, and 28 edges of absorption by as much, either way."]}, "run_times": {"this_property": ["HSE06 single point with band energies (6 atoms, 50 k-points, bands at 2 k-points): 7 s on 16 vCPUs (AMD EPYC).", "r²SCAN single point with independent-particle optics, 2 runs (6 atoms, 200 k-points): 6 s (1 k-point for the optics, 22 empty bands) and 41 s (32 empty bands) on 4 vCPUs (AMD EPYC).", "Together these used 5.0 vCPU-minutes."]}}